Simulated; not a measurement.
{"formula": "Ca3Au2Pb3", "space_group": "P-62m", "property": "Bader charges", "method": {"name": "r²SCAN, with Bader's analysis of the density", "program": "our DFT code", "known_error": "In our tests on over 100 crystals, our DFT code's and VASP's mean charges of an element differed by 0.01 e in the median, and by about 0.3 e at most, in perchlorates, where our DFT code's match a calculation with all the electrons."}, "notes": ["A Bader charge is not an oxidation state: in a salt it's usually smaller, and in an alloy it also counts how the atoms share the space.", "Our own script averages the atoms' charges, and gives any maximum of the density on a bond between two like atoms of a non-metal or metalloid to those atoms.", "Electrons between the atoms, as in an electride, count as an atom's unless the density has a maximum there.", "The values leave out spin–orbit coupling."], "structure": {"cell": {"a": 8.103, "c": 3.736}, "sites": [["Ca", "3f", 0.3967, 0, 0], ["Au", "2d", "1/3", "2/3", 0.5], ["Pb", "3g", 0.7483, 0, 0.5]], "relaxed_in": "r²SCAN", "starting_structure": "a calculated one from the Alexandria database"}, "values": {"mean_charges_e": {"Ca": 1.39, "Au": -1.28, "Pb": -0.54}, "mean_basin_volumes_Å3": {"Ca": 14.2, "Au": 31.5, "Pb": 35.6}}, "ground_state": {"method": "r²SCAN", "program": "our DFT code", "energy_above_hull_meV_per_atom": 3, "magnetic_order": "none"}, "run_times": {"this_property": ["Our DFT code, r²SCAN single point with Bader charges (8 atoms, 468 k-points): 21 s on 4 vCPUs (Intel Xeon)."]}}